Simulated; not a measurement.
{"formula": "MgAl2S4", "space_group": "R-3m", "property": "doping limits", "method": {"name": "r²SCAN+rVV10 supercells of the charged native defects, at one k-point, corrected for their size, and set against HSE06's band edges", "program": "VASP 6.6.1, with our DFT code for the band edges and the permittivity, and pydefect 0.10.1 for the correction", "known_error": "Where two crystals' limits differed by 0.75 eV or more, the one with the lower value had reached the higher measured carrier density in 26 of 26 p-type pairs, mostly against three oxides, and 36 of 47 n-type ones, and in wide gaps the limits can be too hopeful by 0.7 eV or more."}, "notes": ["The limits are from vacancies of Mg, Al and S; interstitial Mg, Al and S; the antisites S on Mg, S on Al, Mg on S, Al on S, Al on Mg and Mg on Al. Net charges are in brackets, with any spin. With its electrons paired, each is taken at its usual charges, or, if it has none, at growing charges of both signs, up to one that is too great for it, and beyond 4 only as far as its ions' full charges lead. Unpaired electrons are tried where one of those states has a level for them. A listed state needn't be the defect's stable one anywhere in the gap, and at a high charge may include carriers that the host traps beside it. The supercell has 49 atoms, and its images lie 9.8 Å apart. There, at one mean-value k-point, away from Γ, VASP relaxed 78 defect structures with PBEsol, and then, with r²SCAN+rVV10, each defect's best at each charge that it held. A relaxation stops, often at its first step in the second functional, once it is predicted to gain under 4 meV more in the first or 8 meV in the second, and that gain is counted. One that runs out of steps may have up to 50 meV left. The size correction (after Kumagai and Oba) uses a static permittivity of 5.8 to 8.6 by axis.", "A limit is the Fermi level at which the first of these native defects costs nothing, and says nothing of whether a dopant dissolves or is shallow.", "The remaining notes are on the crystal's structure and ground state.", "The gap in r²SCAN+rVV10 is typically 20 to 30% too narrow, by our tests."], "values": {"host_band_gap_eV": 2.98, "p_type_limit_above_valence_band_eV": 1.12, "n_type_limit_below_conduction_band_eV": 0.66, "growth_for_these_limits": "the best for each doping"}, "structure": {"cell": {"a": 3.685, "c": 36.643}, "sites": [["Mg", "3a", 0, 0, 0], ["Al", "6c", 0, 0, 0.2369], ["S", "6c", 0, 0, 0.1224], ["S", "6c", 0, 0, 0.2957]], "relaxed_in": "r²SCAN+rVV10", "starting_structure": "a calculated one from the Materials Project"}, "ground_state": {"method": "r²SCAN+rVV10", "program": "our DFT code", "energy_above_hull_meV_per_atom": 38, "magnetic_order": "none"}, "notes_on_the_results": {"notes": ["Aligned by the mean electrostatic potential, HSE06's valence-band top lies 0.43 eV below r²SCAN+rVV10's, and its conduction-band bottom 0.10 eV above r²SCAN+rVV10's, whose gap is 2.45 eV with the supercell's settings. The chemical potentials are bounded by the crystal's competing phases, calculated in our DFT code with r²SCAN+rVV10 at 0 K. Any lower form of its own formula is ignored. These energies put the crystal 10 meV per atom above its competing phases of other formulas, which is within the functional's error, so it is taken as level with them, which narrows the chemical potentials' range or fixes them.", "p-type limit: 1.12 eV, counted from the valence-band top into the gap. With the Fermi level there, Al on Mg (+) costs nothing. This is with chemical potentials, counted from the elements at 0 K, of −3.40 eV for Mg, −3.15 eV for Al and 0.00 eV for S, in equilibrium with elemental S, solid Al₂S₃ from the Materials Project and solid MgS from the Materials Project.", "In that growth, with the Fermi level at the valence-band top, the formation energies, in the order in which the donors would pin it, are −1.12 eV for Al on Mg (+), 0.76 eV for interstitial Al (3+), 0.56 eV for the S vacancy (2+), 0.73 eV for S on Mg (2+), 1.05 eV for interstitial Mg (2+), 2.91 eV for Mg on S (4+), 4.29 eV for Al on S (5+), 1.76 eV for interstitial Al (2+, spin 1/2), 3.76 eV for Al on S (4+, spin 1/2), 3.24 eV for Al on S (3+), 3.60 eV for Mg on S (3+, spin 1/2), 1.28 eV for S on Al (+), 1.62 eV for S on Mg (+, spin 1/2), 3.72 eV for Mg on S (2+), 4.35 eV for Al on S (2+, spin 1/2), 2.79 eV for the S vacancy (+, spin 1/2), 2.98 eV for interstitial Mg (+, spin 1/2) and 5.85 eV for Al on S (+). Where a defect costs more at a greater charge, by these energies it never takes that charge with the Fermi level in the gap. For a lower form of Al on S (5+) there is only a rough estimate from PBEsol, by which it would pin the Fermi level later. Al on Mg (+) has 6 S at 2.42 Å, where Mg had 6 S at 2.54 Å.", "n-type limit: 0.66 eV, counted from the conduction-band bottom into the gap. With the Fermi level there, Mg on Al (−) costs nothing. This is with chemical potentials, counted from the elements at 0 K, of −1.30 eV for Mg, 0.00 eV for Al and −2.10 eV for S, in equilibrium with elemental Al, solid Al₂S₃ from the Materials Project and solid MgS from the Materials Project.", "In that growth, with the Fermi level at the conduction-band bottom, the formation energies, in the order in which the acceptors would pin it, are −0.66 eV for Mg on Al (−), 0.34 eV for the Al vacancy (3−), 1.28 eV for Al on S (3−), 0.99 eV for the Mg vacancy (2−), 1.08 eV for the S vacancy (2−), 1.56 eV for interstitial S (2−), 1.69 eV for Al on S (2−, spin 1/2), 1.73 eV for the Al vacancy (2−, spin 1/2), 4.34 eV for Mg on S (4−), 3.64 eV for Mg on S (3−, spin 1/2), 1.48 eV for the S vacancy (−, spin 1/2), 1.93 eV for Al on S (−), 4.01 eV for Mg on S (2−), 2.68 eV for the Mg vacancy (−, spin 1/2) and 3.83 eV for Mg on S (−, spin 1/2). Where a defect costs more at a greater charge, by these energies it never takes that charge with the Fermi level in the gap. For S on Mg (2−), S on Mg (4−), a lower form of Mg on S (2−) and a lower form of Mg on S (4−) there is only a rough estimate from PBEsol, by which each would pin the Fermi level later. Mg on Al (−) has 4 S at 2.31 to 2.47 Å, where Al had 4 S at 2.16 to 2.33 Å.", "HSE06 often falls short in a gap this wide. DD-RSH-CAM, a hybrid whose exact exchange follows the crystal's screening in r²SCAN, puts the band edges 3.7 eV apart, by our DFT code and without spin–orbit coupling. With its edges in place of HSE06's, the same defects would give a p-type limit of 1.54 eV and an n-type limit of 1.00 eV. In our tests on four oxides and nitrides, published n-type limits lay within about 0.2 eV of DD-RSH-CAM's, and three p-type ones between the two hybrids'.", "S on Mg (4+), S on Mg (3+), S on Al (3+) and S on Al (2+) are left out, since each doesn't hold that charge here, and takes electrons from the valence band or from distant atoms. Whether a defect holds a charge was tested only in PBEsol or r²SCAN, so a state that is left out might be held with the Fermi level between r²SCAN's band edge and HSE06's.", "The remaining notes are on the crystal's structure and ground state.", "The crystal lies 38 meV per atom above another structure of this formula, a measured one (COD 1536643) in space group Pnma."]}, "run_times": {"this_property": ["Our DFT code, r²SCAN single point, 2 runs (7 atoms): 4 s (100 k-points) and 5 s (256 k-points) on 4 vCPUs (AMD EPYC).", "Our DFT code, r²SCAN single point with band energies, 2 runs (7 atoms, 100 k-points): 4 s (bands at 19 k-points) and 5 s (bands at 59 k-points) on 4 vCPUs (AMD EPYC).", "Our DFT code, HSE06 single point with band energies (7 atoms, 100 k-points, bands at 2 k-points): 28 s on 16 vCPUs (AMD EPYC).", "Our DFT code, r²SCAN single point with band energies (7 atoms, 128 k-points, bands at 4 k-points): 8 s on 4 vCPUs (AMD EPYC).", "Our DFT code, r²SCAN DFPT Γ-point phonons, permittivity and Born charges with their ground state (7 atoms, 121 k-points, further k-points of its own for the field's response): 15 s on 16 vCPUs (AMD EPYC).", "pydefect, finite-size charge corrections, 111 runs: 2 to 3 s each on 4 vCPUs, summing to 4.2 min.", "Our DFT code, r²SCAN DFPT permittivity and Born charges with their ground state (7 atoms, 121 k-points, further k-points of its own for the field's response): 24 s on 4 vCPUs (AMD EPYC).", "Our DFT code, RPA@r²SCAN dielectric matrix at one q-point with its ground state (7 atoms, 16 k-points, 1,290 empty bands, 150 eV screening cutoff): 13 s on 16 vCPUs (AMD EPYC).", "Our DFT code, DD-RSH-CAM single point (7 atoms, 100 k-points): 35 s on 16 vCPUs (Intel Xeon).", "Our DFT code, DD-RSH-CAM's screened stand-in single point with band energies (7 atoms, 100 k-points, bands at 2 k-points): 47 s on 16 vCPUs (AMD EPYC).", "Its runs, timed or not, include those on the perfect crystal, and any on an element, but not those behind its hull of competing phases."]}}